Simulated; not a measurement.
{"formula": "Ba2RhIr", "space_group": "R3m", "property": "optical response and colour of a metal", "method": {"name": "r²SCAN+rVV10", "program": "dft", "known_error": "In our tests on 21 metals, its reflectance near 633 nm missed the measured one by 4 percentage points in the median, but by 19 to 28 in copper, TiN and AuAl₂, and in an earlier test by 38 in VN."}, "notes": ["The spectrum is that of independent particles, without local fields or spin–orbit coupling. The free electrons' damping isn't calculated, but taken as 0.1 eV. The transitions between bands are smeared by 0.1 eV, and their lifetimes, which would smooth peaks and dips, are left out.", "A reflectance is a flat surface's at normal incidence, and the colour is that of its mirror reflection in daylight. They and ε are means over polarisations. The film is free-standing and has that mean ε, and the sunlight is AM1.5G. The sphere is far smaller than the wavelength, and a value for a range is a mean over photon energy. The dip is the lowest clear local minimum from 390 to 750 nm, and its place is only rough.", "These are the figures of the magnetic order that is given, and can change much with that order. The plasma energy and colour can be far off if the moments are false. Local fields would change ε most for light polarised perpendicular to its layers.", "The lowest plasmon is taken as the first energy at which ε₁ rises through zero with an ε₂ under 2, or under 5 if that zero is sharp. The strongest peak of energy loss can lie far higher.", "The remaining notes are on the crystal's structure and ground state.", "The magnetic orders were compared without spin–orbit coupling, which is strong on Rh, and can change which is lowest.", "r²SCAN+rVV10 can give a metal moments that are too large, or that the real one lacks, and can choose the wrong order."], "values": {"unscreened_plasma_energy_of_free_electrons_eV": 2.63, "least_unscreened_plasma_energy_over_polarisations_eV": 1.42, "polarisation_of_plasmon_and_onset": "across c", "lowest_plasmon_eV": 7.34, "interband_onset_eV": null, "reflectance_percent": {"450 nm": 45, "550 nm": 42, "633 nm": 37, "650 nm": 38}, "permittivity_at_633_nm": {"ε1": 5.2, "ε2": 11}, "dip_in_reflectance": {"wavelength_nm": 630, "reflectance_percent": 37}, "interband_ε2": {"0.5 eV": 9.3, "0.75 eV": 15, "1 eV": 16, "1.25 eV": 17, "1.5 eV": 19, "2 eV": 12, "3 eV": 13, "5 eV": 4.2}, "colour_CIELAB": {"L*": 70, "a*": -1, "b*": -4, "C*": 4}, "sunlight_absorbed_by_an_opaque_piece_percent": 55, "daylight_through_a_10_nm_film_percent": 33, "width_of_hyperbolic_range_eV": 0.0, "absorption_of_a_small_sphere_in_water_um2_per_um3": {"400 to 700 nm": 15, "700 to 1350 nm": 6.4}, "mean_interband_ε2_from_800_to_2500_nm": 16}, "structure": {"cell": {"a": 4.38, "c": 25.591}, "sites": [["Ba", "3a", 0, 0, 0], ["Ba", "3a", 0, 0, 0.1635], ["Rh", "3a", 0, 0, 0.4149], ["Ir", "3a", 0, 0, 0.7485]], "relaxed_in": "r²SCAN+rVV10", "starting_structure": "a calculated one from the Alexandria database"}, "ground_state": {"method": "r²SCAN+rVV10", "program": "dft", "energy_above_hull_meV_per_atom": 37, "magnetic_order": "ferromagnetic"}, "notes_on_the_results": {"notes": ["The free electrons' plasma energy is 2.63 eV (3.1 across c and 1.4 along c). The plasmon is given for light polarised across c, where the crystal conducts best. That polarisation's ε₁ first rises through zero at 0.57 eV, but with an ε₂ of 16 that is too damped to count as a plasmon. The lowest zero that is sharp, or has little loss, is the plasmon at 7.34 eV. By axis, the lowest plasmons are: 7.34 eV (a zero at 0.57 eV is too damped) across c and none under 8 eV (a zero at 0.29 eV is too damped) along c.", "Up to 8 eV, the mean ε₂ of the transitions between bands has local peaks of 21 at 1.4 eV and 14 at 2.2 eV. For light polarised across c, the ε₂ of the transitions between bands is already over 1 at 0.3 eV, the lowest energy that is looked at, so no onset is given. A clear window, in which it stays under 1 just above the plasmon, is looked for only where the plasmon lies under 5 eV.", "At 633 nm, by axis, ε is 5.7 + 14i across c and 4.1 + 6.0i along c. Depending on the polarisation, it reflects 43% across c and 27% along c, a contrast of 16 points.", "Between 0.5 and 5 eV, a small sphere of it in water absorbs with its most prominent peak at 4.73 eV, where its cross-section for each volume is 113 μm² per μm³ and ε is −2.3 + 3.0i for the polarisation that absorbs most. The sphere's plasmon needs ε₁ near −3.5 and a small ε₂.", "From 2.63 eV to 4.79 eV, ε₁ is negative for one polarisation and positive for another, and that is the widest of several such stretches. But to count as hyperbolic it has to be larger in size than ε₂ in both, and no such range is 0.05 eV wide. Within that stretch it comes nearest at 3.36 eV, where ε is −5.7 + 9.8i across c and 4.3 + 8.2i along c."]}, "run_times": {"this_property": ["r²SCAN+rVV10 single point with independent-particle optics (4 atoms, 1,936 k-points, 968-point k-mesh for the optics, 88 bands, k·p interpolation between the k-points, spin-polarised): 76 s on 16 vCPUs (AMD EPYC)."]}}